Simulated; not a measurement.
{"formula": "CsH2I", "space_group": "Pmmn", "property": "band gap", "method": {"name": "HSE06, without phonons or spin–orbit coupling, but for the values that name the coupling", "program": "dft"}, "notes": ["The change that spin–orbit coupling makes to the gap is from HSE06 made self-consistent with it.", "Coordinates of k are in the reciprocal axes of the conventional cell."], "values": {"band_gap_eV": 5.38, "gap_type": "indirect, but nearly direct", "valence_top_at": "zone-boundary point k = (0.5, 0.5, 0.5)", "conduction_bottom_at": "Γ", "least_direct_gap_eV": 5.4, "least_direct_gap_at": "Γ", "band_gap_with_spin_orbit_eV": 5.1, "gap_type_with_spin_orbit": "direct, or nearly so", "least_direct_gap_with_spin_orbit_eV": 5.1}, "structure": {"origin_choice": 2, "cell": {"a": 5.42, "b": 5.599, "c": 7.929}, "sites": [["Cs", "2a", 0.25, 0.25, 0.2502], ["H", "4e", 0.25, 0.6833, 0.5316], ["I", "2a", 0.25, 0.25, 0.7724]], "relaxed_in": "r²SCAN+rVV10", "starting_structure": "a calculated one from the Alexandria database"}, "ground_state": {"method": "r²SCAN+rVV10", "program": "dft", "energy_above_hull_meV_per_atom": 28, "band_gap_eV": 4.73, "band_gap_with_spin_orbit_eV": 4.48, "magnetic_order": "none"}, "notes_on_the_results": {"on_the_method": {"known_error": "In our tests on ten ionic halides to which it gave 4 to 6 eV, HSE06 was 1.1 to 2.6 eV narrower than the measured band gap."}}, "run_times": {"this_property": ["HSE06 single point with band energies, 2 runs (8 atoms): 7 s (24 k-points, bands at 4 k-points) and 8 s (3×3×3 k-mesh, bands at 2 k-points) on 16 vCPUs (Intel Xeon).", "HSE06+SOC single point with band energies (8 atoms, 3×3×3 k-mesh, bands at 2 k-points): 29 s on 16 vCPUs (AMD EPYC).", "Together these used 12 vCPU-minutes."]}}